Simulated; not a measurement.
{"step": "Ru(C6H6)(tmm)* → Ru(C6H6)* + tmm*", "covered_by": "CO*, 12 in the cell, or 7.5 a nm²", "abbreviations": {"tmm": "trimethylenemethane, C4H6", "C6H6": "benzene, C6H6"}, "face": "Ru(0001)", "about": "Part of a network of reactions for the thermal atomic layer deposition of Ru on itself. The slab was cut from the crystal at rev-vdW-DF2's lattice (a = 2.711, c = 4.276 Å), and is 6.4 Å thick, with its lowest 50% of atoms held. In rev-vdW-DF2's tests of this slab with Cl, CO and an adatom, a finer k-mesh than the energies' moved an energy of adsorption by up to 0.01 eV (0.5%), a wider cell (where the site was the same) by 0.01 eV (0.6%), and more held layers by 0.07 eV (3.3%), where the percentages are of those energies' mean size.", "method": "Plane-wave PAW DFT in our DFT code. rev-vdW-DF2 made the structures and vibrations, from starts that learned potentials proposed, and r²SCAN+rVV10, optB88-vdW and RPBE are single points on those structures. optB88-vdW is close kin to rev-vdW-DF2, so their agreement shows little. RPBE has no dispersion, so it binds large fragments too weakly, to the slab and to each other. A star marks what is adsorbed. Energies are electronic, with no zero-point energy unless they say so. PET-MAD ran with D3 dispersion. The slab is Ru100, with its lowest 50 atoms held, in a cell of 1.59 nm² by 25 Å, with a dipole correction. Its k-mesh is 2×2 shifted for structures and 3×3 shifted for energies, which are extrapolated from a Gaussian smearing of 0.2 eV. Each energy had a search for lower electronic states. rev-vdW-DF2's also tested for a magnet, and the other methods have spin only where it found one. In a bond or a structure the slab's atoms are marked (s) and the layer's (l), and z is from the slab's highest atom under the layer alone. Atoms count as bonded within 1.22 times the sum of their covalent radii plus 0.1 Å, and hollows of different stacking aren't told apart. Wavenumbers are with the slab held still, so by the reduced mass the stretch of a bond to one of its atoms is too low, by up to about half where that atom is much the lighter. The layer is held still too, so the stretch of a heavy atom's bond to one of its light atoms can be several times too low. The layer's copies are spectators, and whatever the equation names is added to them. Every structure has that same count, which stay whole on the slab but are arranged anew, and its energy is taken against the layer alone, as its own search arranged it, which needn't be the lowest way. What is added can squeeze the spectators into the rest of a small cell, which can cost more than on a wide face at this coverage. Only a metal atom that is added, bare or in a complex, may bond to spectators, and not if one of its ligands is their like. Any other bond to one counts as another species, and so as another step. Whether such a layer would form, or last at a process's temperature, isn't tested here. Each reactant and product is at its lowest found, in a cell of its own with the whole layer. But Ru(C6H6)(tmm)* was sought by landing the free molecule, so a lower form may lie behind a barrier. A path may pass through such a form, and the values still count from the given one.", "the_layer_alone_in_rev-vdW-DF2": {"copies_by_their_bonds": {"C to 1 Ru": 9, "C to 3 Ru": 3}}, "search": "The learned potential PET-MAD began 64 scans, and refined the lowest. DFT tried 1 of its lowest paths, and a lower one may exist. Moves between sites, of the spectators too, are taken to be faster than the step.", "known_errors": ["Against 15 barriers of small molecules on Ru, Rh, Ir and NiAl, derived from measurements (three are those of functionals that match molecular beams, one of them RPBE), the mean absolute error was 0.41 eV (46% of the mean size) in rev-vdW-DF2, 0.50 (55%) in r²SCAN+rVV10, 0.35 (39%) in optB88-vdW and 0.16 (18%) in RPBE. On average rev-vdW-DF2 put the 7 from the gas 0.56 eV (77%) too low, the 5 splittings on the surface 0.29 eV (31%) too low and the 3 recombinations 0.28 eV (22%) too high. In rev-vdW-DF2, 29 differences between them of over 0.2 eV (0.87 on average) were 58% off, and 86% had the right sign. So rev-vdW-DF2 missed our pass mark (0.2 eV and 25%, with differences under 50% off and 85% right in sign). RPBE met it. Trends between faces are barely tested. No measured case had a halogen, a precursor or a large ligand, or was on Mo or a silicide.", "In all 26 whole reactions that were checked against tabulated enthalpies (of metal halides, carbonyls and RuO₄), all four methods put the way from the gaseous precursor to the film too far uphill, by a mean 1.6 to 1.9 eV a molecule (47% to 57% of the mean size). Their spread doesn't show this error, and how it's shared among the steps is unknown.", "That check is of clean faces. Among spectators only two values were checked, water's binding among O on Ru and CO's barrier to burning among O on Rh (with 0.44 of a layer, against the measured 0.5), and the mean absolute error was 0.18 eV (20% of the mean size) in rev-vdW-DF2, 0.33 (37%) in r²SCAN+rVV10, 0.18 (21%) in optB88-vdW and 0.27 (30%) in RPBE. These are too few for a pass.", "A lower arrangement may exist. A fragment that is no step's reactant has seldom had such a start.", "Of 161 random states and tops on covered faces, a search twice as long from another seed found one lower by over 0.1 eV for 29 (18%), by 1.12 eV at most, and only a higher one for 25. It found one for 1 of the 2 that had none.", "In 14 random cases with no spin in the narrower cells, VASP's r²SCAN+rVV10 gave the saddles' heights over their two ends within 0.008 eV of this program's on average (1.0% of their mean size), and 0.04 eV at worst."], "outcome": "On the lowest proposed path DFT couldn't converge this step's saddle, so the barrier is only an estimate, which may be too high or too low. The top is no stationary point: DFT relaxed it with its reacting coordinates held where PET-MAD's path was highest, and with springs on any other bond within the adsorbate that was about to part. Its distances from the slab were held too, as a first relaxation slid away from that point or was otherwise unsound. ", "in_rev-vdW-DF2": {"apart": {"Ru(C6H6)(tmm)*": "C to 1 Ru (×6)"}, "at_the_top": {"bonds_to_the_slab_Å": {"C12–Ru(s)": [2.26, 2.29], "C20–Ru(s)": [2.23]}, "own_bonds_Å": {"Ru1–C2": 2.04, "C2–C5": 1.48, "C5–C6": 1.35, "Ru1–C9": 2.12, "C5–C9": 1.49, "Ru1–C12": 2.05, "Ru1–C14": 2.1, "C12–C14": 1.53, "C14–C16": 1.45, "C16–C18": 1.42, "C18–C20": 1.44, "Ru1–C22": 2.07, "C12–C22": 1.48, "C20–C22": 1.45}, "bader_charge_e": 0.27, "bader_charges_e": {"Ru1": 0.62, "C2": -0.14, "C5": -0.03, "C6": -0.04, "C9": -0.12, "C12": -0.29, "C14": -0.2, "C16": -0.12, "C18": -0.09, "C20": -0.14, "C22": -0.11}, "work_function_eV": {"the_layer_alone": 6.45, "with_it": 5.26}, "wavenumbers_cm-1": "51 65 69 114 118 127 135 173 209 245 250 297 340 382 421 440 463 508 523 537 550 563 590 625 666 704 719 756 821 839 858 866 871 904 910 914 938 949 956 984 1009 1024 1049 1082 1105 1122 1193 1226 1257 1320 1335 1342 1356 1387 1405 1407 1602 2678 2776 2905 3013 3042 3092 3100 3110 3114 3120 3127 3212", "to_the_nearest_spectators_Å": ["H7–O(l) 2.17", "H21–O(l) 2.28", "H8–O(l) 2.29"]}}, "notes": ["The clean face's top is no saddle.", "The two faces' tops are bound in unlike ways, so their difference includes a change of path.", "In RPBE the reactant lies above the free molecule at this structure, so barriers and rates from that state mean little there."], "run_times": ["a search for a fragment's layers with the learned potential PET-MAD (162 atoms): 6,387 s on 16 vCPUs (Intel Xeon).", "anneals by molecular dynamics, and relaxations with a learned potential, and not DFT (124 atoms): 108 s on one shared H100.", "relaxations with a learned potential, and not DFT (124 atoms): 2 s on one shared H100.", "rev-vdW-DF2 relaxation of a slab in our DFT code, 4 runs (124 atoms): 232 to 694 s each on 16 vCPUs (AMD EPYC).", "rev-vdW-DF2 single point on a slab in our DFT code, with a search for lower electronic states, 3 runs (124 to 147 atoms): 62 to 3,045 s each on 16 vCPUs (AMD EPYC, Intel Xeon).", "a search for a fragment's poses with the learned potential PET-MAD (123 atoms): 1,322 s on 16 vCPUs (AMD EPYC).", "a search for a step's saddles with the learned potential PET-MAD, 2 runs (123 to 147 atoms): 5,837 to 7,081 s each on 16 vCPUs (AMD EPYC, Intel Xeon).", "a search for a fragment's poses among spectators with the learned potential PET-MAD (147 atoms): 710 s on 16 vCPUs (Intel Xeon).", "rev-vdW-DF2 search for a saddle and its ends in our DFT code, with the learned potential PET-MAD choosing the steps (147 atoms): 13,595 s on 16 vCPUs (AMD EPYC).", "r²SCAN+rVV10 single point on a slab in our DFT code, with a search for lower electronic states, 2 runs (124 to 147 atoms): 342 to 961 s each on 16 vCPUs (AMD EPYC, Intel Xeon).", "optB88-vdW single point on a slab in our DFT code, with a search for lower electronic states, 2 runs (124 to 147 atoms): 107 to 206 s each on 16 vCPUs (AMD EPYC, Intel Xeon).", "RPBE single point on a slab in our DFT code, with a search for lower electronic states, 2 runs (124 to 147 atoms): 135 to 328 s each on 16 vCPUs (AMD EPYC, Intel Xeon).", "rev-vdW-DF2 relaxation of a held top in our DFT code, with the learned potential PET-MAD choosing the steps (147 atoms): 1,218 s on 16 vCPUs (Intel Xeon).", "rev-vdW-DF2 force constants of an adsorbate by finite differences in our DFT code, 4 runs (147 atoms): 1,313 to 5,657 s each on 16 vCPUs (AMD EPYC, Intel Xeon)."]}